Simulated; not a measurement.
{"formula": "CaMnGa3", "space_group": "I-4m2", "property": "electric field gradients and quadrupole couplings", "method": {"name": "r²SCAN", "program": "dft", "known_error": "In our tests on 74 crystals, none a known magnet or with a U, 83 quadrupole couplings lay typically 10% from the measured ones, but small ones can be far off, and in four salts with nearly degenerate d orbitals Fe's Mössbauer splittings were mostly 1.6 to 3 times too large."}, "notes": ["The gradients are for atoms at rest. Vzz is the tensor's principal value of largest size. A coupling is the size of eQVzz/h, for the isotope's tabulated quadrupole moment Q (Stone, IAEA, INDC(NDS)-0833, 2021). A site's number counts its element's sites in the structure's order.", "The gradients are those of the magnetic state, whose order, uneven filling of the orbitals or slight distortion can give a site a gradient or an asymmetry that the structure's symmetry forbids. Where it makes a site's atoms differ, the largest is given. An NQR line leaves out the hyperfine field of that order, which would split it.", "The remaining notes are on the crystal's structure and ground state.", "r²SCAN can give a metal moments that are too large, or that the real one lacks, and can choose the wrong order."], "caution": "Some of these results are doubtful; see the notes after them.", "structure": {"cell": {"a": 4.174, "c": 11.072}, "sites": [["Ca", "2a", 0, 0, 0], ["Mn", "2c", 0, 0.5, 0.25], ["Ga", "2d", 0, 0.5, 0.75], ["Ga", "4e", 0, 0, 0.3875]], "relaxed_in": "r²SCAN", "starting_structure": "a calculated one from the Alexandria database"}, "values": {"sites": {"Ca": {"Vzz_1e21_V_per_m2": 0.71, "asymmetry": 0.0, "isotope": "43Ca", "quadrupole_coupling_size_MHz": 0.704, "highest_NQR_line_MHz": 0.151}, "Mn": {"Vzz_1e21_V_per_m2": -3.03, "asymmetry": 0.0, "isotope": "55Mn", "quadrupole_coupling_size_MHz": 24.2, "highest_NQR_line_MHz": 7.25}, "Ga1": {"Vzz_1e21_V_per_m2": -0.2, "asymmetry": 0.0, "Vzz_axis": "along c", "isotope": "69Ga", "quadrupole_coupling_size_MHz": 0.818, "highest_NQR_line_MHz": 0.409}, "Ga2": {"Vzz_1e21_V_per_m2": -5.41, "asymmetry": 0.77, "Vzz_axis": "at right angles to c", "isotope": "69Ga", "quadrupole_coupling_size_MHz": 22.4, "highest_NQR_line_MHz": 12.2}}}, "ground_state": {"method": "r²SCAN", "program": "dft", "energy_above_hull_meV_per_atom": 28, "magnetic_order": "antiferromagnetic"}, "notes_on_the_results": {"notes": ["At Ga1, a coarser mesh of k-points changes the gradient by 24%.", "By Löwdin's projections, Ga1's p orbital along the axis of Vzz holds 0.79 electrons, and the two across it 0.80 each on average; Ga2's p orbital along the axis of Vzz holds 1.02 electrons, and the two across it 0.79 each on average. These counts move charge from anions to cations, so they compare only between sites with like neighbours, and to about 0.03 electron. In our tests such counts followed large changes of a gradient, but not always those of about 10%.", "At Ca and Mn, a coarser mesh of k-points may change the gradient by up to a quarter, or by 0.04 × 10²¹ V/m² where it is small."]}, "run_times": {"this_property": ["r²SCAN single point with electric field gradients, 2 runs (10 atoms, spin-polarised): 37 s (968 k-points) and 54 s (1,960 k-points) on 16 vCPUs (AMD EPYC).", "r²SCAN single point (10 atoms, 432 k-points, spin-polarised): 3.1 min on 4 vCPUs (Intel Xeon).", "Together these used 37 vCPU-minutes."]}}